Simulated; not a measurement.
{"formula": "Zr2Ru5GaB2", "space_group": "P4/mbm", "property": "orbital make-up of the electronic states", "method": {"name": "r²SCAN, with Löwdin's projections of the states", "program": "our DFT code", "known_error": "In our tests on 61 crystals, our DFT code and VASP agreed within 0.05 eV on a centre and 1 point on a share nine times in ten, but another choice of orbitals often changes a share by 10 to 60% of itself, and typically moves a centre by 0.1 eV, or by 0.3 for an early metal's d and 0.7 for a metal's p."}, "notes": ["Our DFT code projects the states on free atoms' orbitals, made orthogonal by Löwdin's method, and our own script averages over energy, so counts and shares are approximate.", "A shell's centre is the mean energy of the middle 80% of its filled states, over all its element's atoms, and its marks are the means around their 10% and 90% points. Its count includes its share of the bonds, so a formally empty shell has one too.", "Energies are from the Fermi level, and states are counted down to −12 eV, or −17 for Zr 4d, Ga 4s, Ga 4p and B 2p. A shell may have gaps between its marks, so its centre is a mean and needn't be a level. Weight in a distant band can pull a mark far out, and the centre too.", "Densities of states are of both spins, and are converged to about 5%, except beside narrow peaks and in dips. Those at the Fermi level are averaged over about 0.1 eV, so beside a steep edge they take in its tail.", "The rest of the states lies in shells that aren't named, such as most elements' outer s, or in no orbital, as between the atoms. Most metals' empty p shells aren't projected on, so their neighbours' counts and shares take in part of that weight."], "structure": {"cell": {"a": 9.319, "c": 3.07}, "sites": [["Zr", "4g", 0.1751, 0.6751, 0], ["Ru", "2c", 0, 0.5, 0.5], ["Ru", "8j", 0.0708, 0.2155, 0.5], ["Ga", "2a", 0, 0, 0], ["B", "4g", 0.3754, 0.8754, 0]], "relaxed_in": "r²SCAN", "starting_structure": "a calculated one from the Alexandria database"}, "values": {"filled_shells": {"Zr 4d": {"electrons_per_atom": 2.8, "centre_eV": -2.66, "lower_mark_eV": -5.6, "upper_mark_eV": -0.6}, "Ru 4d": {"electrons_per_atom": 7.3, "centre_eV": -2.5, "lower_mark_eV": -5.1, "upper_mark_eV": -0.6}, "Ga 4s": {"electrons_per_atom": 1.1, "centre_eV": -7.09, "lower_mark_eV": -8.7, "upper_mark_eV": -4.1}, "Ga 4p": {"electrons_per_atom": 2.2, "centre_eV": -3.15, "lower_mark_eV": -6.2, "upper_mark_eV": -0.9}, "B 2p": {"electrons_per_atom": 2.4, "centre_eV": -3.98, "lower_mark_eV": -5.7, "upper_mark_eV": -1.3}}, "states_at_the_fermi_level_per_eV_per_atom": 0.58, "mean_states_per_eV_per_atom_in_ranges_from_the_fermi_level": {"−1.5 to 0 eV": 0.99, "−0.3 to 0 eV": 0.72, "0 to 0.3 eV": 0.39, "0 to 1.5 eV": 0.31}, "shares_at_the_fermi_level_percent": {"Ru 4d": 69, "Zr 4d": 15, "B 2p": 3, "Ga 4p": 3, "the rest": 9}, "states_at_the_fermi_level_per_eV_per_atom_of_its_element": {"Zr 4d": 0.44, "Ru 4d": 0.8, "Ga 4s": 0.006, "Ga 4p": 0.19, "B 2p": 0.097}}, "ground_state": {"method": "r²SCAN", "program": "our DFT code", "energy_above_hull_meV_per_atom": 0, "magnetic_order": "none"}, "notes_on_the_results": {"notes": ["Within 1.5 eV of the Fermi level the density of states, per eV and atom and averaged over about 0.1 eV, is highest (1.19) at −1.40 eV. Within 1.5 eV of the Fermi level it is lowest (0.13) at +1.05 eV."]}, "run_times": {"this_property": ["Our DFT code, r²SCAN single point with density of states (20 atoms, 192 k-points, 1,029-point k-mesh for the density of states): 40 s on 16 vCPUs (AMD EPYC)."]}}